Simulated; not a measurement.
{"formula": "Ni2TiS3", "space_group": "P2_1/m", "property": "Bader charges", "method": {"name": "r²SCAN+rVV10, with Bader's analysis of the density", "program": "our DFT code", "known_error": "In our tests on over 100 crystals, our DFT code's and VASP's mean charges of an element differed by 0.01 e in the median, and by about 0.3 e at most, in perchlorates, where our DFT code's match a calculation with all the electrons."}, "notes": ["Sites are numbered by element in the order of the structure's list, and are given only where an element's atoms differ by 0.05 e or more.", "A Bader charge is not an oxidation state: in a salt it's usually smaller, and in an alloy it also counts how the atoms share the space.", "Our own script averages the atoms' charges, and gives any maximum of the density on a bond between two like atoms of a non-metal or metalloid to those atoms.", "Electrons between the atoms, as in an electride, count as an atom's unless the density has a maximum there.", "The remaining notes are on the crystal's structure and ground state.", "Without a U, r²SCAN+rVV10 can turn an insulating sulfide or selenide with moments into a metal, as r²SCAN did GaV₄S₈ in our tests, though most such metals had no gap in HSE06 either.", "r²SCAN+rVV10 can give a metal moments that are too large, or that the real one lacks, and can choose the wrong order."], "caution": "The crystal's structure or ground state is in some doubt; see the notes after the results.", "structure": {"cell": {"a": 6.424, "b": 3.466, "c": 9.177, "beta": 98.41}, "sites": [["Ni", "2e", 0.0734, 0.25, 0.4191], ["Ni", "2e", 0.6062, 0.25, 0.0813], ["Ti", "2e", 0.2197, 0.25, 0.7046], ["S", "2e", 0.556, 0.25, 0.8336], ["S", "2e", 0.7407, 0.25, 0.4924], ["S", "2e", 0.9511, 0.25, 0.1755]], "relaxed_in": "r²SCAN+rVV10", "starting_structure": "a calculated one from the Alexandria database"}, "values": {"mean_charges_e": {"Ni": 0.37, "Ti": 1.66, "S": -0.8}, "charges_of_unlike_sites_e": {"Ni1": 0.3, "Ni2": 0.45, "S1": -0.73, "S2": -0.82, "S3": -0.86}, "mean_basin_volumes_Å3": {"Ni": 11.5, "Ti": 9.1, "S": 23.0}}, "ground_state": {"method": "r²SCAN+rVV10", "program": "our DFT code", "energy_above_hull_meV_per_atom": 108, "magnetic_order": "antiferromagnetic", "kind_of_order_is_decided_in_this_method": false}, "notes_on_the_results": {"notes": ["The remaining notes are on the crystal's structure and ground state.", "The magnetic order is undecided, since the lowest states are too close to rank with confidence."]}, "run_times": {"this_property": ["Our DFT code, r²SCAN+rVV10 single point with Bader charges (24 atoms, 216 k-points, spin-polarised): 95 s on 16 vCPUs (AMD EPYC)."]}}